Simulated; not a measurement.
{"material": "Hf0.5Zr0.5O2 with Pr on 12.5% of the cation sites and compensating vacancies on 3.12% of the O sites, stress-free", "series": ["Hf0.5Zr0.5O2 with 4 X on cation sites and 2 anion vacancies, in a cell of 32 formula units, stress-free: the element X changes", "Hf0.5Zr0.5O2 with 2n Pr on cation sites and n anion vacancies, in a cell of 32 formula units, stress-free: the number n changes", "Fluorite oxides with 4 Pr on cation sites and 2 anion vacancies, in a cell of 32 formula units, stress-free: the host changes"], "method": "Plane-wave PAW DFT in our DFT code, with static nuclei, in a neutral periodic cell of 32 formula units, Hf14Zr14Pr4O62. Structures were searched with the learned potential PET-MAD, which also proposed the steps, and relaxed on r²SCAN+rVV10's forces at the k-point (¼, ¼, ¼). Values in r²SCAN, PBEsol and LDA are each relaxed again in that functional, on its own lattice, and HSE06's are single points on the r²SCAN+rVV10 structures. Energies, gaps and charges are taken on four k-points that include Γ, after a search for lower electronic states, which also tries spin in the main method, and in the others if the gap is narrow. A gap is between the last filled and the first empty level there, a defect's included. The smooth cutoff is centred at 570 eV, or 510 eV in HSE06. The cell's edges are free and its angles held. The polar phase's long axis is a, its polar and spacer layers alternate along b, and its polar axis is c. Space groups are those of the pure oxides. The starting state was tested for a plateau by relaxing its atoms further, towards 0.001 eV/Å, and then its cell if they moved, and any fall of over 0.5 meV per formula unit was kept. The reversed states and any minimum on a route weren't tested so. The cations are in one fixed quasi-random arrangement. The 4f shell of Pr is held in the core. Coordinations are Hoppe's effective ones, with their weighted bond lengths. The dopants' and vacancies' sites aren't searched again in the reversed state, so it can differ in energy. Uniform reversal is a climbing elastic band on which the rows of anions along c are held in step, as is the ions' net shift along a and b. The atoms are otherwise free. A barrier is its top over the starting state. That top wasn't tested for a second unstable direction, so a lower way may lie beside it. The polarisation is half the charge that a reversal moves along c, by Berry phases. Those phases, and the images' and the reversed state's energies, are at (¼, ¼, ¼). The steepest slope is the field along c at which the band's own path would run downhill throughout. Nothing is relaxed in a field, so it only estimates the intrinsic coercive field. Real films switch by nuclei and moving walls, at lower fields. The free path holds no atoms, and its barrier depends on the cell's size. It was searched with PET-MAD, on which its way between the saddles rests. The other methods have only the saddle that is highest in the main one.", "known_errors": ["The checks against measurements give mean differences, for r²SCAN+rVV10 unless another method is named. Our marks were set beforehand. A value's is in brackets, and changes between compositions or stresses have to be within 50% of their size, with 80% going the right way.", "The polarisation by the tetragonal route, against spontaneous ones inferred from Y-doped HfO2 films: 12% off on 3 values (mark 20%). This met our marks.", "That polarisation, against √3 times the remanent one of (111) HfO2 films with Ce, Y or Zr: 2.1 times as large on 5 values (mark 20%); the changes are 46% off; 2 of 2 go the right way. This missed our marks. A remanent value counts only the part of a film that is polar and switches.", "The steepest slope of a uniform reversal's energy against its polarisation, on the route where it's least, against the coercive fields along c of (111) HfO2 films with Ce, Y or Zr: 7.7 times as large on 5 values (mark 50%). This missed our marks. Films switch by nuclei and moving walls.", "Barriers have no measured values. Other dopants weren't checked, nor the effects of vacancies or strain.", "VASP's r²SCAN+rVV10 differs by 4% on 22 barriers (of 74 meV per formula unit on average).", "In undoped crystals, on 24 barriers (of 106 meV per formula unit on average), the differences from the RPA are 5% for r²SCAN+rVV10, 7% for r²SCAN, 5% for PBEsol, 9% for LDA and 12% for HSE06.", "The free path is searched twice, the second time harder, and the lower sound one is kept. ", "Our DFT code warns that the Berry phases' mesh is coarse, but 2×2×4 k-points changed 15 polarisations by 0.3% at most.", "Another quasi-random arrangement of the dopants changed 48 uniform barriers by 11% on average, and 37 meV per formula unit at most."], "starting_state": {"r²SCAN+rVV10": {"a_b_c_A": [5.29, 5.103, 5.158], "volume_per_cation_site_A3": 34.81, "by_element": {"Pr": {"coordination": 6.8, "bond_A": 2.379, "bader_charge_e": 2.22}, "Hf": {"coordination": 6.5, "bond_A": 2.124, "bader_charge_e": 2.72}, "Zr": {"coordination": 6.5, "bond_A": 2.144, "bader_charge_e": 2.68}, "O": {"coordination": 3.3, "bond_A": 2.147, "bader_charge_e": -1.36}}, "mean_anion_shifts_from_fluorite_A": {"tetragonal_along_a": 0.314, "polar_along_c": 0.244, "antipolar_along_c": 0.239}}, "gap_eV": {"r²SCAN+rVV10": 4.09, "HSE06": 5.21}}, "uniform_reversal": {"by the tetragonal structure": {"motion": "The threefold oxygens go back through their fluorite sites, and the same layers end polar.", "no_band_to_a_reversed_state": "In r²SCAN+rVV10 the reversed state relaxed to a structure nearer to the tetragonal phase. It ended 0.34 Å rms from the pure tetragonal phase, with 4 atoms over 0.7 Å from its sites, and 33% of the way to the polar phase."}, "with the layers changing roles": {"motion": "The spacer layers turn polar as the polar ones turn into spacers. Halfway is the Pbcn structure, or the tetragonal one where the antipolar shift vanishes.", "no_band_to_a_reversed_state": "In r²SCAN+rVV10 the reversed state relaxed to a structure nearer to the tetragonal phase. It ended 0.34 Å rms from the pure tetragonal phase, with 4 atoms over 0.7 Å from its sites, and 33% of the way to the polar phase."}, "across the cation planes": {"motion": "The threefold oxygens go on through a plane of cations, by the Pbcm structure. That moves charge the opposite way to the other two routes.", "barrier_meV_per_formula_unit": {"r²SCAN+rVV10": 158.0, "r²SCAN": 166.4, "PBEsol": 157.0, "LDA": 157.6, "HSE06": 184.2}, "polarisation_uC_per_cm2": {"r²SCAN+rVV10": 68.2, "r²SCAN": 69.0, "PBEsol": 68.7, "LDA": 69.8}, "steepest_slope_as_a_field_there_and_back_MV_per_cm": {"r²SCAN+rVV10": [18.9, 31.9], "r²SCAN": [19.7, 32.5], "PBEsol": [19.2, 30.9], "LDA": [19.6, 30.3]}, "reversed_state's_energy_meV_per_formula_unit": {"r²SCAN+rVV10": 28.3, "r²SCAN": 29.2, "PBEsol": 27.6, "LDA": 27.8}, "r²SCAN+rVV10": {"anions'_mean_travel_against_the_cations_A": 0.761, "effective_charge_of_an_anion_over_that_travel_e": -2.01, "images": {"charge_switched_uC_per_cm2": [0.0, 7.5, 17.7, 30.4, 46.5, 64.6, 82.8, 98.7, 110.6, 118.2, 124.1, 130.2, 136.4], "energy_meV_per_formula_unit": [0.0, 9.2, 43.4, 94.7, 142.3, 157.9, 148.3, 128.0, 117.8, 105.6, 76.6, 37.3, 28.3], "largest_force_left_eV_per_A": 0.06}}, "top": {"r²SCAN+rVV10": {"a_b_c_A": [5.32, 5.039, 5.113], "volume_per_cation_site_A3": 34.26, "by_element": {"Pr": {"coordination": 6.7, "bond_A": 2.382, "bader_charge_e": 2.21}, "Hf": {"coordination": 6.0, "bond_A": 2.103, "bader_charge_e": 2.7}, "Zr": {"coordination": 6.2, "bond_A": 2.141, "bader_charge_e": 2.67}, "O": {"coordination": 3.0, "bond_A": 2.127, "bader_charge_e": -1.35}}, "mean_anion_shifts_from_fluorite_A": {"tetragonal_along_a": 0.349, "polar_along_c": 0.604, "antipolar_along_c": 0.601}}, "gap_eV": {"r²SCAN+rVV10": 3.63, "HSE06": 4.71}}}}, "lowest_free_path_found": {"search": "PET-MAD relaxed 2 paths, towards 1 reversed state. The one that was kept, by its r²SCAN+rVV10 top, began as the route across the cation planes, taken by single rows of oxygen. It has 12 high summits in PET-MAD, of which r²SCAN+rVV10 refined 1.", "barrier_meV_per_formula_unit": {"r²SCAN+rVV10": 61.6, "r²SCAN": 62.2, "PBEsol": 56.9, "LDA": 60.4, "HSE06": 65.9}, "r²SCAN+rVV10": {"barrier_eV_per_cell": 1.97, "barrier_over_the_lowest_uniform_one": 0.39, "rows_of_oxygen_at_the_top": {"under a fifth of the way": 0, "on their way": 4, "over four fifths of the way": 4}}, "top": {"r²SCAN+rVV10": {"a_b_c_A": [5.283, 5.094, 5.172], "volume_per_cation_site_A3": 34.8, "by_element": {"Pr": {"coordination": 6.7, "bond_A": 2.383, "bader_charge_e": 2.21}, "Hf": {"coordination": 6.5, "bond_A": 2.127, "bader_charge_e": 2.71}, "Zr": {"coordination": 6.4, "bond_A": 2.137, "bader_charge_e": 2.67}, "O": {"coordination": 3.2, "bond_A": 2.143, "bader_charge_e": -1.36}}, "mean_anion_shifts_from_fluorite_A": {"tetragonal_along_a": 0.258, "polar_along_c": 0.759, "antipolar_along_c": 0.771}}, "gap_eV": {"r²SCAN+rVV10": 3.88, "HSE06": 4.99}}}, "changes": {"from": "Hf0.5Zr0.5O2, stress-free", "the barrier to uniform reversal across the cation planes, in meV per formula unit": {"r²SCAN+rVV10": 9.8, "r²SCAN": 4.6, "PBEsol": 4.6, "LDA": 9.3, "HSE06": 2.7, "methods_agree_on_the_sign": "yes"}, "the barrier on the lowest free path found, in meV per formula unit": {"r²SCAN": 0.8, "PBEsol": 0.6, "methods_agree_on_the_sign": "too close to tell"}, "the polarisation that reverses across the cation planes, in μC/cm²": {"r²SCAN+rVV10": 0.9, "r²SCAN": 0.5, "PBEsol": 1.7, "LDA": 3.1, "methods_agree_on_the_sign": "yes"}}, "r²SCAN+rVV10_structure_at_the_top_across_the_cation_planes": {"cell_A": [[10.641, 0.0, 0.0], [0.0, 10.077, 0.0], [0.0, 0.0, 10.225]], "fractional_positions": {"Pr": "0.0058 0.0041 0.9825; 0.2449 0.4982 0.2170; 0.5049 0.5017 0.4687; 0.4935 0.7511 0.7387", "Hf": "0.0175 0.0093 0.4889; 0.9824 0.2426 0.7305; 0.0168 0.5116 0.4958; 0.9886 0.7305 0.2303; 0.2522 0.2309 0.4693; 0.2437 0.7286 0.4777; 0.4891 0.2418 0.2177; 0.4892 0.2299 0.7318; 0.5156 0.5135 0.9829; 0.4915 0.7453 0.2118; 0.7343 0.0205 0.7065; 0.7645 0.2289 0.9725; 0.7786 0.2554 0.4730; 0.7651 0.7269 0.9717", "Zr": "0.9843 0.2398 0.2366; 0.0122 0.5106 0.9776; 0.9774 0.7421 0.7373; 0.2363 0.0091 0.2122; 0.2328 0.0128 0.7270; 0.2627 0.2388 0.9638; 0.2371 0.5117 0.7312; 0.2659 0.7490 0.9753; 0.5179 0.0140 0.9895; 0.5271 0.0347 0.4710; 0.7398 0.0078 0.2389; 0.7389 0.5138 0.2405; 0.7318 0.5087 0.7112; 0.7686 0.7414 0.4727", "O": "0.1368 0.1710 0.1104; 0.1248 0.1373 0.3546; 0.1229 0.1523 0.6035; 0.1259 0.1486 0.8453; 0.0425 0.4200 0.1991; 0.2025 0.4225 0.5038; 0.0579 0.4219 0.7142; 0.1857 0.4193 0.9760; 0.1195 0.6608 0.0968; 0.1186 0.6390 0.3576; 0.1181 0.6530 0.6076; 0.1244 0.6414 0.8509; 0.0614 0.9140 0.2160; 0.2143 0.9213 0.4934; 0.0540 0.9256 0.7058; 0.2094 0.9352 0.9897; 0.3783 0.1079 0.1024; 0.3750 0.0940 0.3500; 0.3783 0.1383 0.5927; 0.3820 0.0966 0.8528; 0.3608 0.3392 0.3358; 0.3186 0.3281 0.7635; 0.4239 0.3398 0.0368; 0.3850 0.6131 0.0950; 0.3810 0.6536 0.3527; 0.3581 0.6241 0.6010; 0.3754 0.5863 0.8566; 0.3153 0.8351 0.2034; 0.2908 0.8339 0.7691; 0.4574 0.8273 0.9834; 0.6283 0.1443 0.1063; 0.6239 0.1682 0.3555; 0.6298 0.1726 0.5935; 0.6225 0.1344 0.8514; 0.5657 0.4243 0.2363; 0.7099 0.4355 0.4795; 0.5521 0.4135 0.7041; 0.6741 0.3973 0.9728; 0.6289 0.6406 0.1008; 0.6313 0.6623 0.3450; 0.6359 0.6546 0.5957; 0.6343 0.6276 0.8573; 0.5564 0.9286 0.2550; 0.6966 0.9314 0.4666; 0.5440 0.9562 0.6637; 0.6939 0.9120 0.0012; 0.8660 0.1210 0.1151; 0.8799 0.0929 0.3599; 0.8782 0.1025 0.5996; 0.8581 0.1037 0.8414; 0.8088 0.3286 0.2679; 0.9614 0.3234 0.4748; 0.8088 0.3266 0.7027; 0.9349 0.3241 0.9515; 0.8706 0.6017 0.1025; 0.8824 0.5989 0.3571; 0.8782 0.6077 0.6030; 0.8693 0.5831 0.8454; 0.8169 0.8283 0.2374; 0.9484 0.8282 0.4784; 0.7919 0.8338 0.7296; 0.9420 0.7974 0.9417"}}, "run_times": ["tighter r²SCAN+rVV10 relaxations of the phases in our DFT code, 12 runs (94 atoms): 74 to 122 s each on 8 vCPUs (AMD EPYC 9755).", "one route's r²SCAN+rVV10 relaxations and elastic bands in our DFT code, with starts and steps from PET-MAD, 3 runs (94 atoms): 503 to 1,830 s each on 8 vCPUs (AMD EPYC 9755).", "a search for paths with PET-MAD, and its r²SCAN+rVV10 saddles in our DFT code, 2 runs (94 atoms): 924 to 1,271 s each on 16 vCPUs (AMD EPYC 9755).", "r²SCAN+rVV10 single points in our DFT code, with a search for lower electronic states and Bader charges (94 atoms): 1,729 s on 8 vCPUs (AMD EPYC 9755).", "the phases, bands and saddle relaxed again in r²SCAN, in our DFT code, with steps from PET-MAD (94 atoms): 997 s on 8 vCPUs (AMD EPYC 9755).", "tighter r²SCAN relaxations of the phases in our DFT code (94 atoms): 451 s on 8 vCPUs (AMD EPYC 9755).", "r²SCAN single points in our DFT code, with a search for lower electronic states (94 atoms): 712 s on 8 vCPUs (AMD EPYC 9755).", "the phases, bands and saddle relaxed again in PBEsol, in our DFT code, with steps from PET-MAD (94 atoms): 826 s on 8 vCPUs (AMD EPYC 9755).", "tighter PBEsol relaxations of the phases in our DFT code (94 atoms): 254 s on 8 vCPUs (AMD EPYC 9755).", "PBEsol single points in our DFT code, with a search for lower electronic states (94 atoms): 506 s on 8 vCPUs (AMD EPYC 9755).", "the phases, bands and saddle relaxed again in LDA, in our DFT code, with steps from PET-MAD (94 atoms): 910 s on 8 vCPUs (AMD EPYC 9755).", "tighter LDA relaxations of the phases in our DFT code (94 atoms): 172 s on 8 vCPUs (AMD EPYC 9755).", "LDA single points in our DFT code, with a search for lower electronic states (94 atoms): 411 s on 8 vCPUs (AMD EPYC 9755).", "HSE06 single points in our DFT code, with a search for lower electronic states (94 atoms): 54 s on one H100.", "r²SCAN+rVV10 single points in our DFT code, with a search for lower electronic states and Berry phases (94 atoms): 870 s on 8 vCPUs (AMD EPYC 9755).", "r²SCAN single points in our DFT code, with a search for lower electronic states and Berry phases (94 atoms): 914 s on 8 vCPUs (AMD EPYC 9755).", "PBEsol single points in our DFT code, with a search for lower electronic states and Berry phases (94 atoms): 597 s on 8 vCPUs (AMD EPYC 9755).", "LDA single points in our DFT code, with a search for lower electronic states and Berry phases (94 atoms): 615 s on 8 vCPUs (AMD EPYC 9755).", "r²SCAN+rVV10 single points in our DFT code, with a search for lower electronic states, 2 runs (94 atoms): 273 to 331 s each on 8 vCPUs (AMD EPYC 9755)."]}